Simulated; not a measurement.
{"formula": "La3Cu4Ag2", "space_group": "C2/m", "property": "orbital make-up of the electronic states", "method": {"name": "r²SCAN, with Löwdin's projections of the states", "program": "our DFT code", "known_error": "In our tests on 61 crystals, our DFT code and VASP agreed within 0.05 eV on a centre and 1 point on a share nine times in ten, but another choice of orbitals often changes a share by 10 to 60% of itself, and typically moves a centre by 0.1 eV, or by 0.3 for an early metal's d and 0.7 for a metal's p."}, "notes": ["Our DFT code projects the states on free atoms' orbitals, made orthogonal by Löwdin's method, and our own script averages over energy, so counts and shares are approximate.", "A shell's centre is the mean energy of the middle 80% of its filled states, over all its element's atoms, and its marks are the means around their 10% and 90% points. Its count includes its share of the bonds, so a formally empty shell has one too.", "Energies are from the Fermi level, and states are counted down to −12 eV, or −17 for La 5d. A shell may have gaps between its marks, so its centre is a mean and needn't be a level. Weight in a distant band can pull a mark far out, and the centre too.", "Densities of states are of both spins, and are converged to about 5%, except beside narrow peaks and in dips. Those at the Fermi level are averaged over about 0.1 eV, so beside a steep edge they take in its tail.", "The rest of the states lies in shells that aren't named, such as most elements' outer s, or in no orbital, as between the atoms. Most metals' empty p shells aren't projected on, so their neighbours' counts and shares take in part of that weight.", "The d shell of La is wide enough to take in part of the neighbours' states, so its weight in the filled states and at the Fermi level can be too high.", "The f shell of La is empty in the free atom, so its count is mixed in from other states, and its weight in the filled states and at the Fermi level depends much on the projection."], "structure": {"cell": {"a": 10.989, "b": 4.436, "c": 8.64, "beta": 109.17}, "sites": [["La", "2a", 0, 0, 0], ["La", "4i", 0.3398, 0, 0.326], ["Cu", "4i", 0.0577, 0, 0.4002], ["Cu", "4i", 0.272, 0, 0.9509], ["Ag", "4i", 0.3793, 0, 0.7179]], "relaxed_in": "r²SCAN", "starting_structure": "a calculated one from the Alexandria database"}, "values": {"filled_shells": {"La 5d": {"electrons_per_atom": 2.3, "centre_eV": -2.14, "lower_mark_eV": -5.0, "upper_mark_eV": -0.2}, "La 4f": {"electrons_per_atom": 0.2, "centre_eV": -1.82, "lower_mark_eV": -4.8, "upper_mark_eV": -0.1}, "Cu 3d": {"electrons_per_atom": 9.7, "centre_eV": -3.02, "lower_mark_eV": -3.7, "upper_mark_eV": -2.4}, "Ag 4d": {"electrons_per_atom": 9.7, "centre_eV": -5.45, "lower_mark_eV": -5.8, "upper_mark_eV": -4.5}}, "states_at_the_fermi_level_per_eV_per_atom": 0.63, "mean_states_per_eV_per_atom_in_ranges_from_the_fermi_level": {"−1.5 to 0 eV": 0.44, "−0.3 to 0 eV": 0.71, "0 to 0.3 eV": 0.61, "0 to 1.5 eV": 0.91}, "shares_at_the_fermi_level_percent": {"La 5d": 56, "La 4f": 7, "Cu 3d": 5, "Ag 4d": 1, "the rest": 31}, "states_at_the_fermi_level_per_eV_per_atom_of_its_element": {"La 5d": 1.05, "La 4f": 0.13, "Cu 3d": 0.065, "Ag 4d": 0.037}}, "ground_state": {"method": "r²SCAN", "program": "our DFT code", "energy_above_hull_meV_per_atom": 22, "magnetic_order": "none"}, "notes_on_the_results": {"notes": ["Within 1.5 eV of the Fermi level the density of states, per eV and atom and averaged over about 0.1 eV, is highest (1.59) at +0.90 eV. It stays above half of that from +0.38 to +1.23 eV. Within 1.5 eV of the Fermi level it is lowest (0.26) at −0.75 eV."]}, "run_times": {"this_property": ["Our DFT code, r²SCAN single point with density of states (9 atoms, 405 k-points, 2,048-point k-mesh for the density of states): 55 s on 16 vCPUs (AMD EPYC)."]}}